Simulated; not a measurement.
{"formula": "K3Y3SnS8", "space_group": "R-3m", "property": "Bader charges", "method": {"name": "r²SCAN+rVV10, with Bader's analysis of the density", "program": "our DFT code", "known_error": "In our tests on over 100 crystals, our DFT code's and VASP's mean charges of an element differed by 0.01 e in the median, and by about 0.3 e at most, in perchlorates, where our DFT code's match a calculation with all the electrons."}, "notes": ["Sites are numbered by element in the order of the structure's list, and are given only where an element's atoms differ by 0.05 e or more.", "A Bader charge is not an oxidation state: in a salt it's usually smaller, and in an alloy it also counts how the atoms share the space.", "Our own script averages the atoms' charges, and gives any maximum of the density on a bond between two like atoms of a non-metal or metalloid to those atoms.", "The values leave out spin–orbit coupling."], "caution": "The crystal's structure or ground state is in some doubt; see the notes after the results.", "values": {"mean_charges_e": {"K": 0.82, "Y": 2.04, "Sn": 1.69, "S": -1.28}, "charges_of_unlike_sites_e": {"S1": -1.41, "S2": -1.24}, "mean_basin_volumes_Å3": {"K": 21.3, "Y": 14.4, "Sn": 15.1, "S": 33.3}}, "structure": {"cell": {"a": 7.899, "c": 22.209}, "sites": [["K", "9d", 0.5, 0, 0.5], ["Y", "9e", 0.5, 0, 0], ["Sn", "3a", 0, 0, 0], ["S", "6c", 0, 0, 0.2659], ["S", "18h", 0.1582, 0.8418, 0.0656]], "relaxed_in": "r²SCAN+rVV10", "starting_structure": "a calculated one from the Alexandria database"}, "ground_state": {"method": "r²SCAN+rVV10", "program": "our DFT code", "energy_above_hull_meV_per_atom": 25, "magnetic_order": "none"}, "notes_on_the_results": {"notes": ["The basins leave out 3% of the cell, where the density is under 0.001 electrons per bohr³.", "The remaining notes are on the crystal's structure and ground state.", "At its size, the gap in r²SCAN+rVV10 is typically 20 to 40% too narrow, by our tests, and can be under half the real one."]}, "run_times": {"this_property": ["Our DFT code, r²SCAN+rVV10 single point with Bader charges (15 atoms, 100 k-points): 50 s on 4 vCPUs (Intel Xeon)."]}}